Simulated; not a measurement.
{"series": "Guests as interstitials at the coincidence interface of RuAl(110) with Si-terminated 3C-SiC(111)", "what_changes": "the guest", "about": "These values are gathered from the members' own records, and the series may have further members that aren't given here. A pair of members is compared in the methods that have both. The methods disagree on it if two put it in opposite orders, each by more than any stated margin, and it's otherwise too close to tell if one is within that margin. Signs are counted likewise. A percentage is null where the mean size is within the margin. Agreement between methods doesn't show that they're right.", "quantities": [{"quantity": "segregation energy, in eV: the guest's lowest form at the interface less its lowest in the bulk, so negative where it's bound", "methods_and_checks": ["r²SCAN relaxations, from a learned potential's search, with the other methods as single points on those structures, scaled to their own lattices. They're at 0 K, with one guest in a small periodic cell. A guest is kept to its named sort of site, in the bulk too, though it may prefer another. In our tests on 6 cases at interfaces, twice the area moved the lowest segregation energy by 0.04 eV on average (8% of the mean size, and at most 0.11 eV), and the change in the work of separation by 0.07 eV on average (8% of the mean size, and at most 0.18 eV). Harder searches on other potentials found a form over 0.05 eV lower, in the bulk or at the interface, in none of 20 random cases, and on the faces in 4 of 20. None of those tests had a compound wire or SiO2. An added guest in a conducting compound has many forms. Too few measurements could be compared to pass or fail our segregation energies at interfaces. Against the only one, a loosely measured enthalpy at Al's interface with Al₂O₃, r²SCAN bound the guest too weakly, by 57% of the measured size."], "members": [{"member": "H as an interstitial", "r²SCAN": -0.71, "PBEsol": -0.71, "RPBE": -0.67}, {"member": "B as an interstitial", "note": "In r²SCAN, at the interface, the cell without the guest is magnetic, which may be an artefact.", "r²SCAN": -1.4, "PBEsol": -1.52, "RPBE": -1.3}, {"member": "C as an interstitial", "note": "In r²SCAN, at the interface, the cell without the guest is magnetic, which may be an artefact.", "r²SCAN": -0.17, "PBEsol": -0.07, "RPBE": -0.1}, {"member": "N as an interstitial", "r²SCAN": -1.43, "PBEsol": -1.25, "RPBE": -1.39}, {"member": "O as an interstitial", "r²SCAN": -2.63, "PBEsol": -2.41, "RPBE": -2.49}, {"member": "F as an interstitial", "note": "In r²SCAN, at the interface, the cell without the guest is magnetic, which may be an artefact.", "r²SCAN": -3.12, "PBEsol": -2.94, "RPBE": -2.86}], "agreement": {"margin": 0.05, "all methods": {"on_each_member's_sign": {"agree": 6, "disagree": 0}, "on_each_pair's_order": {"agree": 14, "disagree": 1}}, "PBEsol against r²SCAN": {"on_each_member's_sign": {"agree": 6, "disagree": 0}, "on_each_pair's_order": {"agree": 14, "disagree": 0, "too_close_to_tell": 1}, "mean_difference": 0.0933, "mean_absolute_difference_as_percent_of_the_mean_size": 8.5, "mean_absolute_difference_in_changes_between_members_as_percent_of_their_mean_size": 11.3}, "RPBE against r²SCAN": {"on_each_member's_sign": {"agree": 6, "disagree": 0}, "on_each_pair's_order": {"agree": 14, "disagree": 0, "too_close_to_tell": 1}, "mean_difference": 0.108, "mean_absolute_difference_as_percent_of_the_mean_size": 6.9, "mean_absolute_difference_in_changes_between_members_as_percent_of_their_mean_size": 7.0}}}, {"quantity": "change in the ideal work of separation, in eV for each guest, when the interface is parted into two free faces, with the guest on the face of the wire", "methods_and_checks": ["r²SCAN relaxations, from a learned potential's search, with the other methods as single points on those structures, scaled to their own lattices. They're at 0 K, with one guest in a small periodic cell. A guest is kept to its named sort of site, in the bulk too, though it may prefer another. In our tests on 6 cases at interfaces, twice the area moved the lowest segregation energy by 0.04 eV on average (8% of the mean size, and at most 0.11 eV), and the change in the work of separation by 0.07 eV on average (8% of the mean size, and at most 0.18 eV). Harder searches on other potentials found a form over 0.05 eV lower, in the bulk or at the interface, in none of 20 random cases, and on the faces in 4 of 20. None of those tests had a compound wire or SiO2. An added guest in a conducting compound has many forms. This sort missed its lab check, of the sign of a guest's effect on adhesion. With the guest in the lowest form that counted on either face, r²SCAN (in some cases r²SCAN+rVV10) had the right sign in 12 of 13 cases where it lowers a measured adhesion, and in 6 of 11 where it raises one (3 of 11 before we found values on oxides' faces unsound, and stopped counting them). With the guest kept on the wire's face those were 9 of 13 and 9 of 11. Most of the measurements are loose, and a bare face can be far more reactive than a real one."], "members": [{"member": "H as an interstitial", "note": "In r²SCAN, PBEsol and RPBE, on the faces, the cell without the guest is magnetic, and the guest can change its moments. ", "r²SCAN": -0.39, "PBEsol": -0.37, "RPBE": -0.37}, {"member": "B as an interstitial", "note": "In r²SCAN, at the interface, the cell without the guest is magnetic, which may be an artefact. A form on the faces that relaxed about 0.6 eV lower isn't counted, since in it the guest has sunk into the other material, or displaced one of its atoms. In r²SCAN, PBEsol and RPBE, on the faces, the cell without the guest is magnetic, and the guest can change its moments. ", "r²SCAN": 0.28, "PBEsol": 0.42, "RPBE": 0.3}, {"member": "C as an interstitial", "note": "In r²SCAN, at the interface, the cell without the guest is magnetic, which may be an artefact. In r²SCAN, PBEsol and RPBE, on the faces, the cell without the guest is magnetic, and the guest can change its moments. ", "r²SCAN": -0.87, "PBEsol": -0.93, "RPBE": -0.96}, {"member": "N as an interstitial", "note": "In r²SCAN, PBEsol and RPBE, on the faces, the cell without the guest is magnetic, and the guest can change its moments. ", "r²SCAN": 0.08, "PBEsol": -0.21, "RPBE": -0.17}, {"member": "O as an interstitial", "note": "In r²SCAN, PBEsol and RPBE, on the faces, the cell without the guest is magnetic, and the guest can change its moments. ", "r²SCAN": 0.36, "PBEsol": -0.01, "RPBE": 0.01}, {"member": "F as an interstitial", "note": "In r²SCAN, at the interface, the cell without the guest is magnetic, which may be an artefact. In r²SCAN, PBEsol and RPBE, on the faces, the cell without the guest is magnetic, and the guest can change its moments. ", "r²SCAN": -1.3, "PBEsol": -1.44, "RPBE": -1.49}], "agreement": {"margin": 0.05, "all methods": {"on_each_member's_sign": {"agree": 4, "disagree": 1, "too_close_to_tell": 1}, "on_each_pair's_order": {"agree": 14, "disagree": 1}}, "PBEsol against r²SCAN": {"on_each_member's_sign": {"agree": 4, "disagree": 1, "too_close_to_tell": 1}, "on_each_pair's_order": {"agree": 14, "disagree": 1}, "mean_difference": -0.117, "mean_absolute_difference_as_percent_of_the_mean_size": 31.1, "mean_absolute_difference_in_changes_between_members_as_percent_of_their_mean_size": 29.1}, "RPBE against r²SCAN": {"on_each_member's_sign": {"agree": 4, "disagree": 1, "too_close_to_tell": 1}, "on_each_pair's_order": {"agree": 14, "disagree": 1}, "mean_difference": -0.14, "mean_absolute_difference_as_percent_of_the_mean_size": 28.0, "mean_absolute_difference_in_changes_between_members_as_percent_of_their_mean_size": 22.6}}}, {"quantity": "change in the ideal work of separation, in eV for each guest, when the interface is parted into two free faces, with the guest on the face of the other material", "methods_and_checks": ["r²SCAN relaxations, from a learned potential's search, with the other methods as single points on those structures, scaled to their own lattices. They're at 0 K, with one guest in a small periodic cell. A guest is kept to its named sort of site, in the bulk too, though it may prefer another. In our tests on 6 cases at interfaces, twice the area moved the lowest segregation energy by 0.04 eV on average (8% of the mean size, and at most 0.11 eV), and the change in the work of separation by 0.07 eV on average (8% of the mean size, and at most 0.18 eV). Harder searches on other potentials found a form over 0.05 eV lower, in the bulk or at the interface, in none of 20 random cases, and on the faces in 4 of 20. None of those tests had a compound wire or SiO2. An added guest in a conducting compound has many forms. This sort missed its lab check, of the sign of a guest's effect on adhesion. With the guest in the lowest form that counted on either face, r²SCAN (in some cases r²SCAN+rVV10) had the right sign in 12 of 13 cases where it lowers a measured adhesion, and in 6 of 11 where it raises one (3 of 11 before we found values on oxides' faces unsound, and stopped counting them). With the guest kept on the wire's face those were 9 of 13 and 9 of 11. Most of the measurements are loose, and a bare face can be far more reactive than a real one."], "members": [{"member": "H as an interstitial", "note": "In r²SCAN, PBEsol and RPBE, on the faces, the cell without the guest is magnetic, and the guest can change its moments. ", "r²SCAN": -1.16, "PBEsol": -1.05, "RPBE": -1.22}, {"member": "B as an interstitial", "note": "In r²SCAN, at the interface, the cell without the guest is magnetic, which may be an artefact. A form on the faces that relaxed about 0.6 eV lower isn't counted, since in it the guest has sunk into the other material, or displaced one of its atoms. In r²SCAN, PBEsol and RPBE, on the faces, the cell without the guest is magnetic, and the guest can change its moments. ", "r²SCAN": -0.08, "PBEsol": -0.2, "RPBE": -0.24}, {"member": "C as an interstitial", "note": "In r²SCAN, at the interface, the cell without the guest is magnetic, which may be an artefact. In r²SCAN, PBEsol and RPBE, on the faces, the cell without the guest is magnetic, and the guest can change its moments. ", "r²SCAN": -0.67, "PBEsol": -0.85, "RPBE": -0.76}, {"member": "N as an interstitial", "note": "In r²SCAN, PBEsol and RPBE, on the faces, the cell without the guest is magnetic, and the guest can change its moments. ", "r²SCAN": -0.31, "PBEsol": -0.84, "RPBE": -0.66}, {"member": "O as an interstitial", "note": "In r²SCAN, PBEsol and RPBE, on the faces, the cell without the guest is magnetic, and the guest can change its moments. ", "r²SCAN": -0.38, "PBEsol": -0.96, "RPBE": -0.84}, {"member": "F as an interstitial", "note": "In r²SCAN, at the interface, the cell without the guest is magnetic, which may be an artefact. In r²SCAN, PBEsol and RPBE, on the faces, the cell without the guest is magnetic, and the guest can change its moments. ", "r²SCAN": -3.39, "PBEsol": -3.62, "RPBE": -3.63}], "agreement": {"margin": 0.05, "all methods": {"on_each_member's_sign": {"agree": 6, "disagree": 0}, "on_each_pair's_order": {"agree": 13, "disagree": 1, "too_close_to_tell": 1}}, "PBEsol against r²SCAN": {"on_each_member's_sign": {"agree": 6, "disagree": 0}, "on_each_pair's_order": {"agree": 13, "disagree": 1, "too_close_to_tell": 1}, "mean_difference": -0.255, "mean_absolute_difference_as_percent_of_the_mean_size": 29.2, "mean_absolute_difference_in_changes_between_members_as_percent_of_their_mean_size": 24.4}, "RPBE against r²SCAN": {"on_each_member's_sign": {"agree": 6, "disagree": 0}, "on_each_pair's_order": {"agree": 14, "disagree": 1}, "mean_difference": -0.227, "mean_absolute_difference_as_percent_of_the_mean_size": 22.7, "mean_absolute_difference_in_changes_between_members_as_percent_of_their_mean_size": 14.7}}}]}